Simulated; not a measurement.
{"formula": "Mg2Al2Se5", "space_group": "P-3m1", "property": "Raman spectrum", "method": {"name": "harmonic modes at Γ, from force constants by displacements in r²SCAN+rVV10, and Born charges and Raman tensors by perturbation theory in r²SCAN, with Placzek's formula for a powder's areas at 532 nm and 300 K, off resonance", "program": "The DFT code, with our own scripts for the modes, their symmetries and their areas", "known_error": "In our tests on 40 insulators, half of 110 measured Raman lines were met within 1.4%, and nine in ten within 7%; the line of largest area was the one that is measured strongest in 8 of 10 crystals (whose spectra we took from memory), and no efficiency was set against a measured one."}, "notes": ["Strongest means of largest area. Widths aren't calculated, and a narrow line may stand taller.", "Only a few kinds of bond are examined in naming a mode's motion, so it may also stretch others.", "The remaining notes are on the crystal's structure and ground state.", "The gap in r²SCAN+rVV10 is typically 20 to 30% too narrow, by our tests."], "caution": "Some of these results are doubtful; see the notes after them.", "structure": {"cell": {"a": 3.873, "c": 16.034}, "sites": [["Mg", "2d", "1/3", "2/3", 0.099], ["Al", "2d", "1/3", "2/3", 0.67], ["Se", "1a", 0, 0, 0], ["Se", "2d", "1/3", "2/3", 0.3956], ["Se", "2d", "1/3", "2/3", 0.8126]], "relaxed_in": "r²SCAN+rVV10", "starting_structure": "a calculated one from the Materials Project"}, "values": {"lines_allowed_by_symmetry": 8, "strongest_line_cm-1": 74, "strongest_line_percent_of_area": 52, "strongest_line_efficiency_1e-9_per_cm_per_sr": 1300, "total_efficiency_1e-9_per_cm_per_sr": 2500, "lines": [{"frequency_cm-1": 38, "symmetry": "Eg", "area_percent_of_strongest": null, "kinetic_energy_and_motion": "Se 76%, Al 22%"}, {"frequency_cm-1": 70, "symmetry": "Eg", "area_percent_of_strongest": 19, "kinetic_energy_and_motion": "Se 84%"}, {"frequency_cm-1": 74, "symmetry": "A1g", "area_percent_of_strongest": 100, "kinetic_energy_and_motion": "Se 84%"}, {"frequency_cm-1": 189, "symmetry": "A1g", "area_percent_of_strongest": 47, "kinetic_energy_and_motion": "Se 92%"}, {"frequency_cm-1": 229, "symmetry": "Eg", "area_percent_of_strongest": 1, "kinetic_energy_and_motion": "Mg 85%"}, {"frequency_cm-1": 285, "symmetry": "Eg", "area_percent_of_strongest": 4, "kinetic_energy_and_motion": "Al 75%, Se 25%; stretches Al–Se"}, {"frequency_cm-1": 328, "symmetry": "A1g", "area_percent_of_strongest": 9, "kinetic_energy_and_motion": "Mg 92%"}, {"frequency_cm-1": 479, "symmetry": "A1g", "area_percent_of_strongest": 14, "kinetic_energy_and_motion": "Al 83%, Se 17%; stretches Al–Se"}], "optical_modes_by_where_symmetry_allows_them": {"Raman": "4A1g + 4Eg", "infrared": "4A2u + 4Eu"}, "mean_electronic_permittivity": 5.38}, "ground_state": {"method": "r²SCAN+rVV10", "program": "dft", "energy_above_hull_meV_per_atom": 17, "magnetic_order": "none"}, "notes_on_the_results": {"notes": ["Its lines under 50 cm⁻¹ aren't counted among the strongest, in the shares or in the efficiencies. They lie close to the laser's own line, and their areas go nearly as the inverse square of an unsure frequency. As calculated, and in percent of the strongest line above 50 cm⁻¹, the area is 15 at 38 cm⁻¹.", "In the vibration at 74 cm⁻¹, with the largest move of an atom taken as 0.1 Å, the first-order changes of length include +0.02 Å for Mg–Se (2.65 to 2.74 Å long).", "For the three strongest lines above 50 cm⁻¹, the sites with at least 15% of the kinetic energy are: Se2 (52%) and Se3 (32%) in the A1g line at 74 cm⁻¹; Se3 (47%) and Se2 (45%) in the A1g line at 189 cm⁻¹; Se3 (76%) in the Eg line at 70 cm⁻¹. An element's sites are numbered in the structure's order.", "With a least direct gap of only 1.82 eV in r²SCAN+rVV10, the Raman strengths are rough, and in our test a gap of 1.2 eV gave ZnO the wrong strongest line. They grow fast as a gap narrows, so any error in the gap shows in them, and a laser of 2.33 eV that is near the real gap, or above it, gives other strengths, by resonance.", "A separate calculation of its harmonic spectrum, by frozen waves, found no imaginary mode at its own wavevectors."]}, "run_times": {"this_property": ["r²SCAN+rVV10 finite-difference Γ-point phonons with their ground state (9 atoms, 98 k-points): 37 s on 16 vCPUs (AMD EPYC).", "r²SCAN DFPT permittivity and Born charges with their ground state (9 atoms, 98 k-points, 300-point k-mesh for the density and further k-points of its own for the field's response): 29 s on 16 vCPUs (AMD EPYC).", "r²SCAN DFPT Raman tensors and χ⁽²⁾ with their ground state (9 atoms, 72 k-points, 363-point k-mesh for the density and further k-points of its own for the field's response): 1.7 min on 16 vCPUs (AMD EPYC).", "Together these used 45 vCPU-minutes."]}}